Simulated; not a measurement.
{"formula": "Na2Ni(SeO3)2", "space_group": "P-3", "property": "effective masses", "method": {"name": "r²SCAN+U without spin–orbit coupling or phonons, as the bare bands' conductivity masses, averaged over each edge's carriers at 300 K", "program": "The DFT code and BoltzTraP2 26.3.1"}, "notes": ["A carrier's mass is the harmonic mean over directions.", "The distance to the next band is the least at one k-point, among the states within 0.1 eV of the edge.", "The masses are averaged over magnetic domains.", "The moments are held in their order, which a real crystal may have lost at 300 K. Another order, even of nearly the same energy, can halve or double a heavy mass.", "These masses can depend strongly on the U, and with the same U two codes differed by a quarter in one of our tests. Real carriers in such a crystal may hop as small polarons, which are left out.", "The remaining notes are on the crystal's structure and ground state.", "In our tests on oxides of divalent Mn or Ni, the gap in r²SCAN with a U was mostly too narrow, by up to 1.8 eV.", "r²SCAN+U can choose the wrong magnetic order, or give one to a crystal that really has none."], "caution": "Some of these results are doubtful; see the notes after them.", "structure": {"cell": {"a": 5.399, "c": 5.822}, "sites": [["Na", "2d", "1/3", "2/3", 0.4052], ["Ni", "1a", 0, 0, 0], ["Se", "2d", "1/3", "2/3", 0.9101], ["O", "6g", 0.1057, 0.3515, 0.7763]], "relaxed_in": "r²SCAN+U (U = 2.4 eV on Ni)", "starting_structure": "a calculated one from the Alexandria database"}, "values": {"electron_mass_mₑ": 5.5, "electron_masses_by_direction_mₑ": {"in the ab plane": 4.0, "along c": 23}, "electron_density_of_states_mass_mₑ": 7.9, "effective_density_of_conduction_states_at_300_K_per_cm3": 5.6e+20, "distance_to_the_next_conduction_band_of_its_spin_eV": 0.08, "hole_mass_mₑ": 4.1, "hole_masses_by_direction_mₑ": {"in the ab plane": 6.4, "along c": 2.4}, "hole_density_of_states_mass_mₑ": 5.6, "effective_density_of_valence_states_at_300_K_per_cm3": 3.4e+20, "distance_to_the_next_valence_band_of_its_spin_eV": 0.05}, "ground_state": {"method": "r²SCAN+U", "program": "dft", "energy_above_hull_meV_per_atom": 59, "magnetic_order": "antiferromagnetic"}, "notes_on_the_results": {"notes": ["The magnetic cell is twice as large as the crystal's primitive cell. That folds the bands, so the next band can be the same one, brought from another wavevector.", "A check of the slopes at some points suggests that the interpolation makes the electrons about 8% too heavy."], "on_the_method": {"known_error": "We have no test on magnets or on bands as narrow as its electrons' and holes', whose masses depend strongly on the functional and the U, and whose real carriers often hop as small polarons."}}, "run_times": {"this_property": ["r²SCAN+U single point with band energies, 6 runs (22 atoms, 162 k-points, spin-polarised): from 40 s (bands at 1 k-point) to 1.8 min (bands at 320 k-points) on 16 vCPUs (Intel Xeon), summing to 7.8 min.", "BoltzTraP2, band interpolation and Boltzmann transport (22 atoms, 14 bands, 619 irreducible k-points): 8 s on 4 vCPUs (AMD EPYC).", "Together these used 2.1 vCPU-hours."]}}